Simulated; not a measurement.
{"material": "amorphous Ge₄₄As₆Te₅₀", "nominal_atomic_percent": {"As": 6.0, "Ge": 44.0, "Te": 50.0}, "how_its_cells_were_made": "A learned potential (a NEP) cooled 6 melts of about 100 atoms (starting temperature 1200 K) at 0.7 K/ps, under 0.3 GPa, and another, PET-MAD, annealed them. VASP, in r²SCAN+rVV10 without spin, then relaxed each glass's atoms and volume at 0 K. The melts were cooled under a load, which was chosen to bring six trial glasses near their measured densities. So fast a quench leaves more disorder than a real glass has, and the composition may really crystallise or unmix.", "cell": "Number 6 of 6. One cell's values scatter about the glass's.", "atoms_in_the_cell": {"As": 6, "Ge": 44, "Te": 50}, "structure": {"method": "A learned potential's quench, last relaxed in r²SCAN+rVV10 by our DFT code.", "cubic_cell_side_angstrom": 14.468, "positions_angstrom": {"As": [[9.46, 9.66, 8.54], [3.87, 7.55, 11.59], [13.6, 12.51, 14.33], [12.85, 11.64, 7.53], [1.18, 11.97, 13.04], [1.83, 7.94, 12.92]], "Ge": [[6.05, 6.38, 1.2], [10.43, 1.98, 4.14], [1.64, 5.65, 3.7], [9.55, 3.22, 10.65], [12.68, 6.51, 3.42], [7.69, 9.34, 5.21], [8.65, 6.13, 12.91], [10.22, 3.88, 8.29], [4.58, 3.69, 6.42], [10.55, 5.99, 6.95], [12.2, 5.87, 12.83], [5.15, 6.27, 6.55], [1.55, 12.87, 8.13], [3.73, 13.65, 10.94], [14.42, 5.14, 8.02], [2.93, 5.82, 9.97], [3.81, 9.61, 10.25], [9.06, 8.63, 1.1], [0.04, 2.77, 10.87], [9.37, 10.83, 6.3], [2.4, 2.43, 6.41], [3.89, 3.45, 10.64], [6.53, 0.7, 9.38], [2.95, 10.52, 4.08], [7.42, 10.92, 8.96], [8.89, 7.15, 5.46], [1.46, 14.13, 11.88], [13.81, 9.78, 2.86], [10.88, 14.12, 1.11], [3.27, 2.92, 1.3], [10.63, 2.96, 0.07], [14.27, 13.53, 3.69], [2.85, 9.52, 0.22], [9.83, 14.29, 7.79], [5.64, 9.25, 8.6], [3.09, 0.1, 5.28], [11.86, 9.91, 5.84], [0.0, 11.34, 11.0], [12.34, 10.4, 13.94], [6.97, 1.2, 3.27], [3.43, 13.63, 1.58], [4.65, 11.48, 11.67], [2.5, 6.25, 0.15], [11.53, 13.19, 6.06]], "Te": [[10.85, 11.77, 9.28], [4.06, 4.39, 3.48], [14.12, 8.33, 5.06], [5.94, 3.35, 8.83], [7.25, 11.69, 11.41], [8.92, 13.98, 3.73], [8.85, 2.25, 6.74], [9.16, 0.59, 10.41], [0.67, 4.73, 1.2], [4.94, 11.02, 14.23], [8.26, 3.42, 2.72], [5.42, 1.0, 1.13], [1.86, 0.97, 3.05], [12.72, 9.53, 11.49], [7.07, 9.62, 2.67], [6.52, 6.8, 8.88], [13.25, 8.29, 0.77], [1.4, 1.82, 13.21], [1.46, 10.18, 9.06], [1.13, 11.93, 5.58], [1.41, 11.15, 1.89], [7.51, 3.94, 12.16], [10.33, 6.89, 11.12], [12.34, 2.06, 1.8], [5.13, 9.38, 6.04], [11.58, 4.63, 4.97], [11.8, 3.14, 12.16], [9.86, 11.0, 0.03], [11.93, 11.56, 3.62], [0.41, 3.88, 5.39], [4.7, 12.51, 3.7], [5.64, 1.32, 5.56], [0.41, 5.53, 10.97], [13.9, 13.85, 10.14], [2.07, 2.16, 9.04], [10.22, 5.57, 0.56], [7.16, 5.46, 4.59], [8.85, 1.1, 14.41], [10.51, 8.08, 3.63], [6.99, 8.03, 13.6], [13.11, 0.73, 5.42], [12.56, 7.23, 8.0], [12.62, 2.93, 8.41], [2.54, 6.86, 7.55], [3.77, 7.76, 2.02], [5.47, 0.86, 11.86], [4.25, 13.18, 8.4], [4.53, 4.75, 13.89], [7.62, 12.86, 7.07], [11.84, 13.81, 12.92]]}}, "density": {"method": "The volume that VASP's r²SCAN+rVV10 gave after the learned potential's quench.", "known_error": "It was about 4% under the measured density in 32 chalcogenide glasses and films.", "g_per_cm3": 5.5}, "thermal_conductivity": {"method": "Calculated by the harmonic theory of Allen and Feldman, in r²SCAN+rVV10 without spin, by our plane-wave PAW DFT code. That relaxed the cell's atoms again at its volume, to 0.003 eV/Å, and found its force constants by perturbation theory, at 300 eV and Γ. They were interpolated to 4×4×4 wavevectors. The long-ranged forces of the Born charges are left out in this cell, where the filled and empty levels at that k-point, which may be a defect's, lie within 0.5 eV, and the levels there are smeared by 0.05 eV. A mode's diffusivity sums its couplings to the others by the heat flux, and we gave that sum's delta function a Gaussian's standard deviation of 0.33 meV, which is four spacings of the lower half of the modes. The modes have Bose–Einstein statistics, and the structure is frozen at every temperature. Anharmonicity, the long free paths of sound waves, any electrons' heat and a film's interfaces are left out.", "known_error": "It usually reads low, and it failed its check on changes. For about 35 chalcogenide glasses and films at room temperature, it gave a median of about 0.75 of the measured value, and 0.6 to 1.15 for eight in ten. Most bulk selenides read about 0.7, as did Ge₂Sb₂Te₅, the best-measured film, while one laboratory's films and two Te-rich glasses mostly read high. It followed the changes among bulk Ge–Ga–Se glasses, but among like tellurides it did worse than assuming none. Other temperatures are unchecked, and many such glasses soften or crystallise below 600 K.", "at_300_k_w_per_m_k": 0.171, "along_x_y_and_z_at_300_k_w_per_m_k": [0.176, 0.173, 0.163], "by_temperature_w_per_m_k": {"100 K": 0.159, "150 K": 0.166, "200 K": 0.169, "250 K": 0.17, "300 K": 0.171, "400 K": 0.172, "500 K": 0.172, "600 K": 0.172}}, "run_times": ["r²SCAN+rVV10 relaxation, perturbation theory and Allen–Feldman sums in our DFT code (100 atoms): 832 s on 16 vCPUs (AMD EPYC)."]}